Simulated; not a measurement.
{"formula": "SrAgZn2F8", "space_group": "I-4", "property": "refractive index and optical absorption", "method": {"name": "r²SCAN by independent particles, moved to HSE06's gap, without excitons, local fields, phonons or spin–orbit coupling", "program": "dft", "known_error": "We have no test on magnets, and in our tests on 54 other crystals with direct gaps over 1.2 eV, it missed the refractive index measured below the gap by 3% on average."}, "notes": ["The onsets share the error of HSE06's gap. We have no test on such magnets, and in our tests on 44 magnetic insulators of 3d metals HSE06 missed the measured gap by 0.7 eV on average.", "Coordinates of k are in the reciprocal axes of the conventional cell.", "The remaining notes are on the crystal's structure and ground state.", "r²SCAN can choose the wrong magnetic order, or give one to a crystal that really has none."], "caution": "Some of these results are doubtful; see the notes after them.", "values": {"refractive_index_at_long_wavelengths": 1.65, "electronic_permittivity": 2.71, "refractive_index_at_589_nm": 1.79, "refractive_index_at_589_nm_by_polarisation": {"across c": 1.83, "along c": 1.71}, "birefringence_at_long_wavelengths": 0.071, "birefringence_at_589_nm": 0.119, "abbe_number": null, "onset_of_direct_absorption_at_1_per_μm_eV": 2.31, "onset_above_band_gap_eV": 0.01, "onset_of_direct_absorption_at_10_per_μm_eV": 2.48, "direct_absorption_at_589_nm_per_μm": 0, "efficiency_of_an_ideal_solar_cell_0.5_μm_thick_by_direct_absorption_percent": 15.1}, "structure": {"cell": {"a": 5.318, "c": 11.334}, "sites": [["Ag", "2a", 0, 0, 0], ["Sr", "2c", 0, 0.5, 0.25], ["Zn", "2b", 0, 0, 0.5], ["Zn", "2d", 0, 0.5, 0.75], ["F", "8g", 0.1917, 0.2663, 0.8404], ["F", "8g", 0.1932, 0.7367, 0.4229]], "relaxed_in": "r²SCAN", "starting_structure": "a calculated one from the Alexandria database"}, "ground_state": {"method": "r²SCAN", "program": "dft", "energy_above_hull_meV_per_atom": 92, "magnetic_order": "ferromagnetic", "kind_of_order_is_decided_in_this_method": false}, "notes_on_the_results": {"notes": ["Every transition is moved up by 1.75 eV, which makes the least direct gap 2.31 eV, as in HSE06. That is also its band gap, to within 0.02 eV.", "The transition across r²SCAN's least direct gap, at the zone-boundary point k = (0.5, 0.5, 0.5), is weak: its Kane energy 2|p|²/m is 0.01 eV, as a mean over polarisations (0.02 across c and 0.00 along c). No transition at that point up to 3.0 eV higher has a mean Kane energy of 1 eV.", "The polarisations' onsets lie close together: their spread, from where one reaches 1 per μm to where all do, is 0.06 eV.", "Up to 9 eV, the mean ε₂, smoothed by 0.1 eV, has peaks of 1.5 at 2.5 eV, 0.81 at 3.3 eV, 1.4 at 4.1 eV and 1.5 at 4.7 eV.", "The mean index doesn't rise from 656 nm to 486, where it is 1.74 and 1.69, so it has no Abbe number.", "Sunlight (AM1.5G) offers 9.0 mA/cm² above the band gap of 2.30 eV, of which a film 500 nm thick on a mirror, with no reflection at its front, absorbs 8.2. With only the radiative loss of a perfect absorber with that gap, a film's efficiency would be 15.1%. That is as uncertain as the absorption near the edge.", "The shift exceeds the gap that it corrects, so the strength of the absorption near the edge is uncertain. Where that absorption is strong, the index is uncertain too, even at long wavelengths. In a magnet one shift for all transitions is crude, and those within an ion's own shell, which colour many such crystals, are missing.", "The remaining notes are on the crystal's structure and ground state.", "The magnetic order is undecided, since the lowest states are too close to rank with confidence.", "The gap depends on the order: in r²SCAN and on the same k-points, another state, with opposed spins and no net moment, has a gap that is 0.08 eV wider.", "Without a U, the gap in r²SCAN of a compound with moments on an open d shell can be several times too narrow."]}, "run_times": {"this_property": ["HSE06 single point with band energies (12 atoms, 4×4×4 k-mesh, bands at 1 k-point, spin-polarised): 33 s on 16 vCPUs (AMD EPYC).", "r²SCAN single point with independent-particle optics (12 atoms, 256 k-points, 96 bands, k·p interpolation between the k-points, spin-polarised): 2.3 min on 4 vCPUs (AMD EPYC).", "r²SCAN single point with independent-particle optics (12 atoms, 256 k-points, 1 k-point for the optics, 21 empty bands, spin-polarised): 90 s on 4 vCPUs (AMD EPYC).", "Together these used 24 vCPU-minutes."]}}